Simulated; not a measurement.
{"formula": "Ca2Al3Sn", "space_group": "R-3m", "property": "orbital make-up of the electronic states", "method": {"name": "r²SCAN, with Löwdin's projections of the states", "program": "our DFT code", "known_error": "In our tests on 61 crystals, our DFT code and VASP agreed within 0.05 eV on a centre and 1 point on a share nine times in ten, but another choice of orbitals often changes a share by 10 to 60% of itself, and typically moves a centre by 0.1 eV, or by 0.3 for an early metal's d and 0.7 for a metal's p."}, "notes": ["Our DFT code projects the states on free atoms' orbitals, made orthogonal by Löwdin's method, and our own script averages over energy, so counts and shares are approximate.", "A shell's centre is the mean energy of the middle 80% of its filled states, over all its element's atoms, and its marks are the means around their 10% and 90% points. Its count includes its share of the bonds, so a formally empty shell has one too.", "Energies are from the Fermi level, and states are counted down to −17 eV. A shell may have gaps between its marks, so its centre is a mean and needn't be a level. Weight in a distant band can pull a mark far out, and the centre too.", "Densities of states are of both spins, and are converged to about 5%, except beside narrow peaks and in dips. Those at the Fermi level are averaged over about 0.1 eV, so beside a steep edge they take in its tail.", "The rest of the states lies in shells that aren't named, such as most elements' outer s, or in no orbital, as between the atoms. Most metals' empty p shells aren't projected on, so their neighbours' counts and shares take in part of that weight.", "The empty d shell of Ca is projected on for the shares, and not for the counts.", "The d shell of Ca is wide enough to take in part of the neighbours' states, so its weight at the Fermi level can be too high.", "These states are calculated without spin–orbit coupling, which would split Sn 5p."], "values": {"filled_shells": {"Al 3p": {"electrons_per_atom": 2.5, "centre_eV": -3.07, "lower_mark_eV": -7.5, "upper_mark_eV": -0.7}, "Sn 5s": {"electrons_per_atom": 1.4, "centre_eV": -7.38, "lower_mark_eV": -9.5, "upper_mark_eV": -2.5}, "Sn 5p": {"electrons_per_atom": 3.3, "centre_eV": -2.8, "lower_mark_eV": -6.4, "upper_mark_eV": -0.7}}, "states_at_the_fermi_level_per_eV_per_atom": 0.39, "mean_states_per_eV_per_atom_in_ranges_from_the_fermi_level": {"−1.5 to 0 eV": 0.43, "−0.3 to 0 eV": 0.38, "0 to 0.3 eV": 0.36, "0 to 1.5 eV": 0.37}, "shares_at_the_fermi_level_percent": {"Al 3p": 39, "Ca 3d": 30, "Sn 5p": 12, "Sn 5s": 1, "the rest": 18}, "states_at_the_fermi_level_per_eV_per_atom_of_its_element": {"Ca 3d": 0.35, "Al 3p": 0.3, "Sn 5s": 0.026, "Sn 5p": 0.28}}, "structure": {"cell": {"a": 5.584, "c": 15.037}, "sites": [["Ca", "6c", 0, 0, 0.3811], ["Al", "9d", 0.5, 0, 0.5], ["Sn", "3a", 0, 0, 0]], "relaxed_in": "r²SCAN", "starting_structure": "a calculated one from the Alexandria database"}, "ground_state": {"method": "r²SCAN", "program": "our DFT code", "energy_above_hull_meV_per_atom": 32, "magnetic_order": "none"}, "notes_on_the_results": {"notes": ["Within 1.5 eV of the Fermi level the density of states, per eV and atom and averaged over about 0.1 eV, is highest (0.51) at −1.45 eV. Within 1.5 eV of the Fermi level it is lowest (0.32) at +0.30 eV."]}, "run_times": {"this_property": ["Our DFT code, r²SCAN single point with density of states, 2 runs (6 atoms, 8×8×8 k-mesh, 14×14×14 k-mesh for the density of states): 8 to 11 s each on 16 vCPUs (AMD EPYC).", "Of these, the runs added for the analysis of the shells (methods run: r²SCAN) used 2.9 vCPU-minutes.", "Of these, the runs added for the analysis of the Fermi level (methods run: r²SCAN) used 2.1 vCPU-minutes.", "A calculation may also rest on runs that weren't added for it."]}}